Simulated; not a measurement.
{"formula": "Cs3RbCo2Br8", "space_group": "P-3m1", "property": "relaxed structure and formation energy", "method": {"name": "r²SCAN+U+rVV10 (U = 2.3 eV on Co)", "program": "dft", "known_error": "On oxides and halides with a U in our tests, it missed measured formation enthalpies by 0.03 eV per atom and volumes by 2% on average. Its competing phases and elements may have used any of our builds. Put on one zero, their energies agreed within 0.13 meV per atom in nine of ten, but about one magnetic run in fifty ended in another state."}, "notes": ["A learned potential took the relaxation's first steps, and DFT finished it. No distortion of lower symmetry was looked for, except any that an order of spins or orbitals brings, so the crystal may be unstable against one.", "The hull is built from a list of measured and predicted phases of these elements, in the same method. Most of those were relaxed by a learned potential and then loosely by DFT, which in a few left the potential's cell as it was.", "The energies of the metals with a U, and of O₂, F₂ and Cl₂, each have a shift that is fitted to measured formation enthalpies.", "A label such as Cs1 counts that element's sites, in the structure's order.", "The formation energy is relative to bcc Cs, bcc Rb, Co's fitted energy and solid Br₂.", "Our list of phases has no other structure of this formula, so none was compared.", "Its gap is called direct or indirect in the zone of the magnetic cell, which is twice as large as the crystal's primitive cell and folds its bands.", "In our tests on five chlorides and bromides, the gap in r²SCAN with a U was up to 1.5 eV too narrow.", "r²SCAN+U+rVV10 can choose the wrong magnetic order, or give one to a crystal that really has none."], "caution": "Some of these results are doubtful; see the notes after them.", "values": {"formation_energy_eV_per_atom": -1.439, "energy_above_hull_meV_per_atom": 65, "band_gap_eV": 3.27, "gap_is_direct": false, "least_direct_gap_eV": 3.28, "density_g_per_cm3": 3.77, "volume_Å3_per_atom": 39.06, "magnetic_order": "antiferromagnetic", "kind_of_order_is_decided_in_this_method": true, "net_moment_μB_per_formula_unit": 0.0, "dimensions_of_bonding": 3, "is_polar": false, "nearest_neighbours_Å": {"Co–Br": 2.36, "Rb–Br": 3.17, "Cs–Br": 3.43}, "neighbours": {"Cs1": "6 Br at 3.78 Å", "Cs2": "10 Br (1 at 3.43, 3 at 4.01 and 6 at 4.04 Å)", "Rb": "6 Br at 3.17 Å [RbBr₆ octahedron, angles 80 to 100°]", "Co": "4 Br (1 at 2.36 and 3 at 2.41 Å) [CoBr₄ tetrahedron, angles 104 to 115°]", "Br1": "1 Co at 2.36 Å and 1 Cs at 3.43 Å", "Br2": "1 Co at 2.41 Å, 1 Rb at 3.17 Å and 4 Cs (1 at 3.78, 1 at 4.01 and 2 at 4.04 Å)"}, "lowest_mixture_of_other_formulas": [{"formula": "Cs2CoBr4", "space_group": "Pnma", "share_of_atoms": 0.5, "formation_energy_eV_per_atom": -1.516, "structure_is_from": "the Materials Project"}, {"formula": "CsRbCoBr4", "space_group": "P2_1/m", "share_of_atoms": 0.5, "formation_energy_eV_per_atom": -1.491, "structure_is_from": "Alexandria"}], "energy_above_that_mixture_meV_per_atom": 65}, "structure": {"cell": {"a": 7.885, "c": 10.156}, "sites": [["Cs", "1a", 0, 0, 0], ["Cs", "2d", "1/3", "2/3", 0.3785], ["Rb", "1b", 0, 0, 0.5], ["Co", "2d", "1/3", "2/3", 0.8083], ["Br", "2d", "1/3", "2/3", 1.0408], ["Br", "6i", 0.1726, 0.8274, 0.7094]], "relaxed_in": "r²SCAN+U+rVV10 (U = 2.3 eV on Co)", "before_relaxation": {"source": "a calculated one from the Alexandria database", "space_group": "P-3m1", "cell": {"a": 7.924, "c": 11.42}, "sites": [["Cs", "1a", 0, 0, 0], ["Cs", "2d", "1/3", "2/3", 0.2969], ["Rb", "1b", 0, 0, 0.5], ["Co", "2d", "1/3", "2/3", 0.7866], ["Br", "2d", "1/3", "2/3", 0.9939], ["Br", "6i", 0.1691, 0.8309, 0.7135]]}}, "notes_on_the_results": {"notes": ["The lowest orders that were compared lie within 1 meV per magnetic atom of each other, so in this method the crystal would order only below about 10 K, if at all, unless other pairs of spins couple more strongly.", "The crystal's relaxation moved far from the starting structure.", "Occupations of the d shells' natural orbitals, out of 1 for each spin, with U = 2.3 eV on Co: Co, majority 1.00 × 5 and minority 0.99 × 2, 0.12, 0.11 × 2.", "The electrons with a U may settle in several states, and this is the lowest that a search found in this cell."]}, "run_times": {"relaxation_and_ground_state": ["The learned potential PET-OMat, first guess at the structure, which DFT may not use (14 atoms): 7 s on 4 vCPUs (Intel Xeon).", "r²SCAN+U+rVV10 single point, 10 runs (14 atoms): from 11 s (18 k-points, light settings) to 30 s (18 k-points, spin-polarised, light settings) on 4 vCPUs (Intel Xeon), summing to 4.0 min.", "r²SCAN+U+rVV10 single point, 12 runs (spin-polarised, light settings): from 9 s (28 atoms, 9 k-points) to 47 s (28 atoms, 32 k-points) on 16 vCPUs (Intel Xeon), summing to 3.9 min.", "r²SCAN+U+rVV10 search for the lowest filling of the orbitals, 2 runs (spin-polarised, light settings): 69 s (28 atoms, 4 k-points) and 2.8 min (14 atoms, 9 k-points) on 4 vCPUs (Intel Xeon).", "r²SCAN+U+rVV10 relaxation, 6 runs (spin-polarised): from 8 s (14 atoms, 18 k-points, 2 steps) to 82 s (28 atoms, 72 k-points, 2 steps) on 16 vCPUs (Intel Xeon), summing to 4.0 min.", "r²SCAN+U+rVV10 single point with band energies, 2 runs (28 atoms, 72 k-points, spin-polarised): 1.9 min (bands at 20 k-points) and 3.2 min (bands at 33 k-points) on 16 vCPUs (Intel Xeon).", "Together these used 4.0 vCPU-hours."]}}